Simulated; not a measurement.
{"material": "amorphous SiO₂/largely crystalline HfO₂ with an oxide layer of 75% Ti and 25% Ta", "family": "dipole layers between amorphous silica and largely crystalline hafnia", "design": {"dopant": "Ti", "codopant": "Ta", "share": 25}, "added_cations_1e14_per_cm2": {"Ta": 1.81, "Ti": 5.44}, "method": "Learned potentials made this structure. NEP89 quenched the two films, and PET-MAD relaxed them, and then, with every mass set to 25 u, melted the middle of the stack at 5000 K, held it at 3200 K for 4.5 ps, cooled it to 1400 K in 9 ps and then to 100 K, and relaxed it. r²SCAN at 500 eV (PAW, Γ point, dipole correction) then relaxed it for up to 12 steps, towards 0.12 eV/Å. Atoms tagged 0 stayed where the potentials put them, and those tagged 2 moved as one body. The undoped stacks' and crystalline oxides' values were calculated beforehand in the DFT code, with the same PAW files. A threshold shift is the vacuum step of a blank, which is the same stack with a layer of HfO₂, less this stack's.", "check_against_measurements": "This method missed its check: for six elements, differences between mean shifts were 0.32 V off, where 0.25 was allowed and predicting no change gives 0.44. That supports a large change's direction, and not its size. The other quantities are unchecked. Measured with Ti alone, in other stacks: about +0.25 V for 1 nm of its oxide (Maeng et al., Applied Physics Letters 96, 082905, 2010).", "limits": "There is no silicon channel, gate metal or fixed charge, and the layer was put at the interface by hand. The potentials have no explicit long-range electrostatics. PET-MAD's energies favour large dipoles more than r²SCAN's do, so it probably exaggerates differences between layers. The slab's free faces can set its gap. The melt's height is fixed by an assumed volume for each oxide, which the added thickness mostly repeats.", "note": "This is one small glass. Its step scatters from glass to glass by 0.6 to 1.2 V, depending on the layer, so only the mean of many is a prediction. A state's shares are as the DFT code divides it among the atoms, and another division would give other shares.", "zero_of_the_shifts": "The blank only adds HfO₂ to HfO₂, which should shift nothing, yet its vacuum step lies 0.26 ± 0.05 V from that of the stack with no layer, for an unknown cause. So the zero of these shifts is unsure by about that much, and those from the blank were mostly more negative than the measured ones.", "threshold_shift_of_all_cells_V": {"mean": -0.002, "standard_error": 0.066, "cells": 128, "mean_from_the_stack_with_no_layer": 0.263}, "r2SCAN": {"vacuum_step_hafnia_less_silica_eV": -0.85, "slab_gap_eV": 2.594, "highest_filled_state_shares": {"Si": 0.0, "O": 0.96, "Hf": 0.04, "Ta": 0.0, "Ti": 0.0}, "lowest_empty_state_shares": {"Si": 0.02, "O": 0.2, "Hf": 0.0, "Ta": 0.01, "Ti": 0.77}, "threshold_shift_V": -0.991, "largest_force_left_eV_per_angstrom": 0.103, "dopants": {"Ta": {"effective_coordination_number": 4.4, "oxygen_bond_angstrom": 1.899, "share_of_its_oxygens_on_Si": 0.2, "share_of_its_oxygens_on_Hf": 0.7}, "Ti": {"effective_coordination_number": 4.14, "oxygen_bond_angstrom": 1.865, "share_of_its_oxygens_on_Si": 0.39, "share_of_its_oxygens_on_Hf": 0.61}}, "Si_O_Si_bridges": 40, "oxygens_on_one_Si": 16, "O_O_bonds": 0}, "structure_from_the_learned_potentials": {"cell_angstrom": [10.5, 10.5, 29.0], "elements": "Si O O O O Si Si O O O Si O Si O O Si Si O Si Si O O O O O O O Si O O Si O O O O O O O Si O Si Si O O Si O Si O O O O Si O O O O Si O O O Si O O Si O O Si O O Si Si Si O O O O Hf O O Hf Hf O O O O O Hf O O O O O Hf O O O Hf O O O O O O Hf O O Hf Hf Hf O O O O O Hf O O Hf Hf Hf O O Hf O O Hf O O O O Hf Hf O O Hf O Hf O Hf Hf O Hf Hf O Ta Ti Ta O O Ti O Ti O O O Ti O O O Ti O O O O O O Ti O O", "tags": "1111101001001000110101010100110100111100100110101001001000011110010110111121112112111211121211222122111121221212211111122222212121221122221222221111111111111111111111111", "positions_angstrom": [[9.514, 6.597, 13.876], [6.597, 8.063, 12.617], [2.507, 8.431, 10.49], [7.893, 9.779, 11.61], [0.693, 3.881, 11.944], [1.683, 9.349, 5.766], [9.198, 6.749, 9.469], [3.358, 4.165, 8.362], [4.925, 0.256, 5.523], [8.131, 7.694, 10.221], [9.61, 0.079, 5.95], [5.833, 0.377, 7.99], [4.407, 2.045, 11.075], [0.012, 7.313, 8.642], [5.95, 8.423, 5.194], [5.747, 9.278, 8.26], [8.782, 2.529, 9.756], [3.465, 1.827, 12.34], [7.364, 8.308, 6.038], [6.664, 3.926, 11.633], [2.105, 6.207, 7.609], [0.207, 3.328, 14.294], [8.967, 1.576, 5.772], [9.72, 10.489, 13.233], [4.511, 8.769, 7.315], [5.219, 8.748, 9.779], [7.072, 8.589, 7.621], [4.584, 9.181, 5.72], [9.201, 1.296, 10.742], [1.712, 10.292, 12.235], [1.116, 0.447, 8.071], [9.696, 7.662, 15.074], [8.209, 4.13, 6.462], [3.106, 8.949, 5.043], [9.184, 7.538, 12.61], [2.594, 4.362, 13.887], [7.675, 3.459, 10.476], [4.333, 9.654, 12.673], [8.014, 2.541, 6.694], [8.266, 6.064, 8.363], [7.986, 8.132, 11.75], [0.682, 6.831, 7.237], [0.907, 7.991, 6.159], [10.312, 9.331, 10.922], [3.603, 8.582, 15.466], [1.533, 2.036, 8.056], [9.402, 10.481, 11.672], [8.243, 2.182, 8.266], [1.617, 5.194, 10.047], [2.145, 10.183, 7.078], [6.48, 2.259, 6.286], [1.435, 9.602, 10.837], [10.131, 0.107, 7.508], [10.202, 5.732, 6.581], [8.283, 5.603, 14.143], [7.892, 6.78, 5.869], [8.597, 5.654, 6.813], [3.987, 2.076, 7.096], [8.492, 9.428, 5.63], [9.698, 5.735, 10.627], [1.032, 4.376, 13.436], [3.869, 6.466, 9.435], [10.136, 3.411, 9.58], [5.31, 1.259, 6.727], [0.48, 10.253, 5.072], [3.582, 1.985, 9.7], [3.064, 2.584, 8.294], [1.463, 0.065, 9.563], [4.26, 7.08, 11.861], [2.675, 5.5, 8.929], [3.98, 7.764, 10.374], [0.262, 4.524, 10.553], [5.61, 0.936, 10.999], [6.85, 5.284, 16.455], [1.886, 9.384, 22.144], [3.433, 2.751, 19.576], [7.124, 9.957, 17.948], [3.619, 4.212, 16.589], [8.885, 9.384, 22.142], [7.286, 3.476, 17.541], [1.742, 6.548, 19.869], [3.637, 9.058, 23.956], [5.135, 0.559, 18.121], [8.593, 3.604, 19.036], [2.035, 0.249, 18.269], [1.882, 1.412, 21.942], [1.918, 1.486, 19.87], [0.267, 8.9, 16.776], [3.491, 5.558, 20.302], [5.386, 4.133, 22.142], [9.676, 5.522, 17.138], [8.886, 4.136, 22.145], [3.779, 9.465, 18.505], [4.846, 7.467, 15.244], [3.635, 1.366, 23.896], [0.134, 6.618, 23.907], [3.637, 10.497, 22.426], [3.841, 1.925, 14.873], [7.136, 6.616, 23.902], [1.887, 4.136, 22.14], [9.067, 10.111, 18.654], [7.053, 0.519, 20.232], [3.738, 0.24, 20.295], [5.285, 1.633, 19.787], [0.138, 3.806, 23.955], [7.213, 3.346, 13.061], [5.385, 7.912, 23.532], [0.135, 10.499, 22.427], [2.971, 0.387, 13.646], [7.134, 3.807, 23.957], [0.211, 5.304, 20.334], [0.135, 9.06, 23.955], [8.883, 1.413, 21.945], [0.261, 2.573, 19.732], [3.87, 4.547, 18.616], [7.814, 7.849, 17.282], [10.475, 7.438, 18.801], [8.956, 1.419, 19.708], [0.0, 4.308, 18.575], [8.885, 7.913, 23.533], [8.887, 6.664, 21.948], [3.637, 6.616, 23.904], [5.385, 2.661, 23.532], [5.383, 1.412, 21.946], [0.135, 1.366, 23.898], [0.519, 9.37, 18.688], [7.134, 9.058, 23.956], [0.234, 0.164, 20.325], [5.383, 6.66, 21.948], [4.245, 10.096, 15.308], [8.886, 2.661, 23.531], [1.885, 7.914, 23.536], [9.492, 0.436, 15.853], [7.622, 1.551, 18.03], [0.136, 5.251, 22.433], [5.387, 9.383, 22.14], [3.636, 5.25, 22.431], [7.136, 1.365, 23.903], [0.198, 9.636, 14.852], [7.136, 5.248, 22.43], [1.884, 6.664, 21.951], [1.886, 2.661, 23.528], [7.137, 10.499, 22.429], [3.635, 3.807, 23.956], [4.086, 3.758, 14.923], [7.317, 4.153, 14.69], [10.302, 2.092, 15.646], [0.43, 5.864, 13.634], [2.295, 8.453, 19.522], [9.57, 7.302, 17.074], [6.84, 10.329, 16.073], [5.65, 0.931, 15.362], [5.608, 8.577, 18.162], [3.134, 8.38, 16.985], [8.521, 3.151, 15.761], [5.539, 6.524, 12.941], [5.156, 3.485, 11.266], [1.285, 0.9, 14.901], [2.249, 8.835, 14.546], [5.986, 6.952, 16.902], [0.466, 2.776, 17.194], [5.4, 4.972, 14.121], [6.562, 5.559, 11.795], [1.891, 5.166, 18.345], [6.225, 0.763, 13.69], [5.707, 3.441, 18.82], [5.93, 10.182, 12.266], [5.974, 2.876, 15.721], [4.992, 6.118, 18.033]]}, "structure_after_r2SCAN": {"cell_angstrom": [10.5, 10.5, 29.0], "elements": "Si O O O O Si Si O O O Si O Si O O Si Si O Si Si O O O O O O O Si O O Si O O O O O O O Si O Si Si O O Si O Si O O O O Si O O O O Si O O O Si O O Si O O Si O O Si Si Si O O O O Hf O O Hf Hf O O O O O Hf O O O O O Hf O O O Hf O O O O O O Hf O O Hf Hf Hf O O O O O Hf O O Hf Hf Hf O O Hf O O Hf O O O O Hf Hf O O Hf O Hf O Hf Hf O Hf Hf O Ta Ti Ta O O Ti O Ti O O O Ti O O O Ti O O O O O O Ti O O", "tags": "1111101001001000110101010100110100111100100110101001001000011110010110111121112112111211121211222122111121221212211111122222212121221122221222221111111111111111111111111", "positions_angstrom": [[9.564, 6.862, 13.988], [6.574, 8.123, 12.564], [2.503, 8.479, 10.468], [7.908, 9.862, 11.643], [0.64, 4.075, 12.1], [1.683, 9.349, 5.766], [9.189, 6.775, 9.468], [3.358, 4.165, 8.362], [4.925, 0.256, 5.523], [8.149, 7.758, 10.222], [9.61, 0.079, 5.95], [5.833, 0.377, 7.99], [4.403, 2.083, 11.094], [0.012, 7.313, 8.642], [5.95, 8.423, 5.194], [5.747, 9.278, 8.26], [8.811, 2.536, 9.76], [3.394, 1.918, 12.31], [7.364, 8.308, 6.038], [6.71, 3.937, 11.691], [2.105, 6.207, 7.609], [0.293, 3.753, 14.568], [8.967, 1.576, 5.772], [9.743, 10.614, 13.264], [4.511, 8.769, 7.315], [5.212, 8.76, 9.762], [7.072, 8.589, 7.621], [4.584, 9.181, 5.72], [9.269, 1.298, 10.708], [1.765, 10.35, 12.251], [1.116, 0.447, 8.071], [9.694, 7.936, 15.187], [8.209, 4.13, 6.462], [3.106, 8.949, 5.043], [9.157, 7.686, 12.67], [2.66, 4.66, 13.903], [7.701, 3.393, 10.555], [4.333, 9.79, 12.876], [8.014, 2.541, 6.694], [8.266, 6.064, 8.363], [7.994, 8.226, 11.742], [0.682, 6.831, 7.237], [0.907, 7.991, 6.159], [10.334, 9.361, 10.986], [3.485, 8.984, 15.737], [1.533, 2.036, 8.056], [9.431, 10.534, 11.705], [8.243, 2.182, 8.266], [1.638, 5.185, 10.074], [2.145, 10.183, 7.078], [6.48, 2.259, 6.286], [1.447, 9.649, 10.869], [10.131, 0.107, 7.508], [10.202, 5.732, 6.581], [8.363, 5.827, 14.266], [7.892, 6.78, 5.869], [8.597, 5.654, 6.813], [3.987, 2.076, 7.096], [8.492, 9.428, 5.63], [9.698, 5.794, 10.65], [1.075, 4.682, 13.538], [3.861, 6.484, 9.412], [10.152, 3.453, 9.658], [5.31, 1.259, 6.727], [0.48, 10.253, 5.072], [3.615, 2.01, 9.697], [3.064, 2.584, 8.294], [1.44, 0.086, 9.571], [4.231, 7.151, 11.815], [2.675, 5.5, 8.929], [3.959, 7.798, 10.325], [0.265, 4.585, 10.629], [5.566, 0.931, 11.055], [6.731, 5.578, 16.545], [1.705, 9.82, 22.394], [3.259, 3.134, 19.791], [6.955, 10.323, 18.164], [3.523, 4.449, 16.738], [8.704, 9.82, 22.392], [7.13, 3.816, 17.719], [1.591, 6.912, 20.11], [3.456, 9.494, 24.206], [5.01, 0.879, 18.442], [8.427, 3.98, 19.203], [1.874, 0.624, 18.545], [1.701, 1.848, 22.192], [1.732, 1.875, 20.118], [0.068, 9.289, 16.973], [3.326, 5.916, 20.515], [5.204, 4.569, 22.392], [9.536, 5.877, 17.344], [8.705, 4.572, 22.396], [3.648, 9.826, 18.83], [4.703, 7.849, 15.714], [3.454, 1.801, 24.146], [-0.046, 7.054, 24.157], [3.456, 10.933, 22.676], [3.84, 2.263, 14.8], [6.955, 7.052, 24.152], [1.706, 4.572, 22.391], [8.898, 10.483, 18.87], [6.903, 0.964, 20.487], [3.552, 0.656, 20.564], [5.105, 2.03, 20.044], [-0.043, 4.242, 24.205], [7.224, 3.583, 13.193], [5.204, 8.348, 23.782], [-0.046, 10.935, 22.677], [2.888, 0.604, 13.712], [6.953, 4.242, 24.207], [0.033, 5.703, 20.548], [-0.046, 9.496, 24.205], [8.702, 1.848, 22.195], [0.088, 2.977, 19.976], [3.694, 4.899, 18.803], [7.69, 8.203, 17.436], [10.338, 7.812, 18.977], [8.782, 1.802, 19.92], [-0.153, 4.684, 18.801], [8.704, 8.348, 23.783], [8.706, 7.1, 22.198], [3.456, 7.052, 24.154], [5.204, 3.097, 23.782], [5.202, 1.847, 22.196], [-0.046, 1.802, 24.148], [0.357, 9.752, 18.896], [6.953, 9.494, 24.206], [0.05, 0.55, 20.555], [5.202, 7.095, 22.198], [4.169, 10.452, 15.402], [8.705, 3.097, 23.781], [1.704, 8.349, 23.786], [9.386, 0.817, 15.904], [7.488, 1.905, 18.21], [-0.045, 5.687, 22.683], [5.206, 9.819, 22.39], [3.456, 5.686, 22.681], [6.955, 1.801, 24.153], [0.101, 9.967, 15.026], [6.955, 5.684, 22.68], [1.703, 7.1, 22.201], [1.705, 3.097, 23.778], [6.956, 10.935, 22.679], [3.454, 4.243, 24.206], [4.086, 4.072, 15.068], [7.313, 4.47, 14.831], [10.252, 2.464, 15.82], [0.5, 6.186, 13.695], [2.132, 8.815, 19.787], [9.447, 7.657, 17.245], [6.686, 10.706, 16.285], [5.615, 1.238, 15.342], [5.458, 8.903, 18.405], [2.93, 8.956, 17.237], [8.47, 3.478, 15.924], [5.582, 6.538, 12.76], [5.2, 3.491, 11.337], [1.214, 1.215, 14.974], [2.163, 9.15, 14.757], [5.871, 7.288, 17.131], [0.324, 3.082, 17.429], [5.396, 5.299, 14.173], [6.598, 5.587, 11.65], [1.738, 5.544, 18.542], [6.299, 0.905, 13.736], [5.543, 3.764, 18.974], [5.913, 10.254, 12.378], [5.914, 3.178, 15.785], [4.929, 6.388, 18.276]]}, "run_times": ["melt and quench of 2 cells with the learned potential PET-MAD, 64 runs (169 atoms): 2,321 to 8,262 s each on 4 vCPUs (AMD EPYC, Intel Xeon).", "r²SCAN relaxation, 128 runs (169 atoms): 108 to 1,834 s each on 16 vCPUs (AMD EPYC, Intel Xeon).", "HSE06 single point, 4 runs (169 atoms): 456 to 996 s each on 16 vCPUs (AMD EPYC, Intel Xeon)."]}